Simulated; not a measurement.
{"material": "amorphous SiO₂/largely crystalline HfO₂ with an oxide layer of 75% Mo and 25% Pa", "family": "dipole layers between amorphous silica and largely crystalline hafnia", "design": {"dopant": "Pa", "codopant": "Mo", "share": 75}, "added_cations_1e14_per_cm2": {"Mo": 5.44, "Pa": 1.81}, "method": "Learned potentials made this structure. NEP89 quenched the two films, and PET-MAD relaxed them, and then, with every mass set to 25 u, melted the middle of the stack at 5000 K, held it at 3200 K for 4.5 ps, cooled it to 1400 K in 9 ps and then to 100 K, and relaxed it. r²SCAN at 500 eV (PAW, Γ point, dipole correction) then relaxed it for up to 12 steps, towards 0.12 eV/Å. Atoms tagged 0 stayed where the potentials put them, and those tagged 2 moved as one body. The undoped stacks' and crystalline oxides' values were calculated beforehand in the DFT code, with the same PAW files. A threshold shift is the vacuum step of a blank, which is the same stack with a layer of HfO₂, less this stack's.", "check_against_measurements": "This method missed its check: for six elements, differences between mean shifts were 0.32 V off, where 0.25 was allowed and predicting no change gives 0.44. That supports a large change's direction, and not its size. The other quantities are unchecked. No measured shift was compared for Mo. No measured shift was compared for Pa.", "limits": "There is no silicon channel, gate metal or fixed charge, and the layer was put at the interface by hand. The potentials have no explicit long-range electrostatics. PET-MAD's energies favour large dipoles more than r²SCAN's do, so it probably exaggerates differences between layers. The slab's free faces can set its gap. The melt's height is fixed by an assumed volume for each oxide, which the added thickness mostly repeats.", "note": "This is one small glass. Its step scatters from glass to glass by 0.6 to 1.2 V, depending on the layer, so only the mean of many is a prediction. A state's shares are as the DFT code divides it among the atoms, and another division would give other shares.", "zero_of_the_shifts": "The blank only adds HfO₂ to HfO₂, which should shift nothing, yet its vacuum step lies 0.26 ± 0.05 V from that of the stack with no layer, for an unknown cause. So the zero of these shifts is unsure by about that much, and those from the blank were mostly more negative than the measured ones. This layer's mean shift is negative from the blank and positive from the stack with no layer, so the calculation doesn't show which way it moves a threshold.", "threshold_shift_of_all_cells_V": {"mean": -0.238, "standard_error": 0.08, "cells": 124, "mean_from_the_stack_with_no_layer": 0.026}, "r2SCAN": {"vacuum_step_hafnia_less_silica_eV": -1.26, "slab_gap_eV": 1.857, "highest_filled_state_shares": {"O": 0.95, "Si": 0.0, "Hf": 0.05, "Pa": 0.0, "Mo": 0.0}, "lowest_empty_state_shares": {"O": 0.38, "Si": 0.0, "Hf": 0.01, "Pa": 0.02, "Mo": 0.58}, "threshold_shift_V": -0.636, "largest_force_left_eV_per_angstrom": 0.102, "dopants": {"Mo": {"effective_coordination_number": 4.19, "oxygen_bond_angstrom": 1.806, "share_of_its_oxygens_on_Si": 0.12, "share_of_its_oxygens_on_Hf": 0.52}, "Pa": {"effective_coordination_number": 5.42, "oxygen_bond_angstrom": 2.185, "share_of_its_oxygens_on_Si": 0.25, "share_of_its_oxygens_on_Hf": 0.67}}, "Si_O_Si_bridges": 45, "oxygens_on_one_Si": 6, "O_O_bonds": 0}, "structure_from_the_learned_potentials": {"cell_angstrom": [10.5, 10.5, 31.0], "elements": "O O O O Si Si O Si Si Si Si O O Si O O O O Si O O O Si O O O Si Si O Si Si Si Si O O O O Si O O O Si O Si O O O O Si O O O O O O Si Si O Si O O O O O Si O O O O Si O O Hf O O O O O O O O O O O O O O Hf O Hf O Hf O O Hf O O O O O Hf Hf O Hf O O O O O Hf O Hf Hf Hf O Hf O Hf O Hf O O O O O O Hf Hf Hf O Hf O O O Hf Hf Hf O O O O Hf Hf O O Pa Mo Mo O O Mo O Mo O O O O O O O O Mo O O O O O O Mo O O O O O Pa", "tags": "1110011010111111010010010010010001010111011110111000001101001110101001011121111211222112221122121211212122222221122212121212111222121121211211121111111111111111111111111111111", "positions_angstrom": [[1.559, 2.816, 10.398], [1.837, 8.638, 11.699], [9.87, 3.452, 13.04], [1.158, 9.436, 7.498], [10.282, 9.322, 8.304], [7.556, 5.231, 11.486], [2.577, 9.28, 17.421], [3.871, 9.848, 6.812], [0.751, 2.988, 13.781], [7.702, 5.45, 6.764], [3.976, 0.177, 9.71], [3.789, 7.072, 10.731], [1.288, 5.249, 11.493], [8.397, 7.852, 12.38], [4.419, 8.705, 12.641], [1.636, 4.329, 13.981], [6.388, 6.367, 6.564], [0.037, 9.124, 9.84], [8.786, 3.986, 9.157], [4.925, 8.612, 6.642], [10.284, 4.466, 9.461], [4.45, 1.598, 9.134], [5.206, 7.167, 7.325], [0.431, 0.484, 11.46], [5.641, 7.363, 8.89], [8.546, 9.056, 5.724], [3.187, 7.795, 12.063], [4.771, 2.083, 7.62], [7.656, 3.997, 6.029], [1.262, 4.401, 10.093], [1.164, 9.407, 5.886], [3.706, 4.853, 8.22], [9.131, 0.048, 6.127], [4.784, 4.934, 9.412], [3.899, 6.18, 7.285], [7.97, 3.958, 10.546], [9.299, 10.493, 7.757], [8.407, 3.601, 13.758], [6.046, 0.33, 12.781], [7.041, 8.611, 11.874], [9.624, 7.906, 7.844], [0.419, 9.366, 11.37], [2.755, 6.651, 13.13], [6.714, 0.97, 14.096], [5.185, 9.904, 10.462], [0.422, 7.996, 5.478], [2.893, 0.585, 10.847], [6.163, 5.986, 11.208], [5.105, 6.38, 10.083], [3.931, 3.467, 7.389], [6.352, 2.299, 7.488], [4.395, 0.877, 6.577], [0.125, 0.099, 5.421], [2.744, 9.601, 5.628], [7.192, 10.24, 15.081], [1.672, 1.519, 11.369], [9.46, 7.758, 6.208], [0.231, 6.421, 13.863], [7.792, 2.586, 6.835], [8.871, 6.288, 5.988], [7.411, 4.533, 12.918], [7.835, 2.066, 13.74], [8.619, 6.47, 11.531], [8.246, 1.367, 5.845], [5.682, 9.488, 11.95], [8.867, 2.793, 8.046], [3.427, 4.229, 15.964], [2.251, 5.004, 8.919], [7.91, 5.144, 8.369], [1.45, 5.678, 13.081], [3.472, 9.816, 8.4], [9.699, 8.802, 12.255], [1.893, 2.352, 19.896], [0.455, 9.075, 21.751], [1.512, 9.481, 25.576], [2.246, 3.023, 17.921], [8.283, 1.056, 20.181], [5.58, 2.419, 21.367], [4.391, 7.245, 20.107], [6.755, 5.982, 25.579], [3.174, 9.483, 21.817], [10.097, 2.82, 17.992], [1.827, 7.73, 23.76], [9.57, 9.486, 25.527], [9.567, 5.99, 25.534], [8.398, 2.885, 21.988], [0.378, 2.353, 21.335], [5.608, 0.733, 25.148], [4.357, 4.24, 23.567], [8.199, 5.986, 24.057], [5.329, 8.135, 17.97], [2.0, 7.665, 21.481], [4.357, 0.733, 23.562], [7.083, 4.235, 23.764], [6.01, 6.471, 19.233], [7.082, 0.734, 23.763], [3.105, 5.888, 21.946], [4.313, 5.993, 25.525], [0.481, 6.358, 21.567], [1.724, 2.04, 12.902], [5.611, 4.234, 25.151], [4.349, 0.799, 21.479], [7.081, 7.735, 23.766], [4.357, 4.298, 21.466], [1.83, 0.733, 23.759], [9.609, 0.734, 23.573], [9.569, 2.484, 25.528], [6.756, 9.485, 25.579], [1.828, 4.237, 23.754], [2.945, 9.482, 24.043], [4.314, 9.485, 25.516], [10.052, 0.375, 21.215], [0.475, 9.436, 18.152], [0.365, 0.732, 25.154], [9.608, 4.237, 23.574], [5.607, 7.734, 25.152], [1.11, 0.472, 16.717], [0.365, 4.233, 25.155], [9.533, 9.221, 19.641], [0.362, 7.731, 25.158], [2.528, 5.923, 17.99], [1.511, 5.979, 25.578], [8.334, 9.471, 21.856], [1.512, 2.486, 25.571], [3.515, 3.941, 19.711], [3.059, 2.497, 21.814], [7.233, 2.877, 20.308], [2.948, 5.984, 24.046], [8.197, 9.484, 24.056], [4.314, 2.485, 25.516], [9.9, 4.28, 21.554], [6.756, 2.484, 25.575], [7.441, 7.644, 19.98], [0.718, 4.367, 19.734], [8.199, 2.484, 24.054], [9.354, 7.637, 21.314], [2.946, 2.486, 24.041], [6.037, 4.898, 20.546], [6.691, 2.816, 18.403], [9.61, 7.731, 23.573], [1.797, 8.302, 19.564], [7.043, 3.972, 16.884], [7.504, 9.712, 19.877], [4.357, 7.733, 23.564], [5.56, 1.688, 14.964], [3.82, 9.071, 19.204], [2.689, 10.489, 15.85], [9.966, 5.108, 18.591], [8.726, 4.25, 19.842], [7.141, 7.789, 16.244], [3.367, 4.474, 17.835], [3.162, 1.651, 15.353], [4.421, 3.171, 14.792], [4.619, 9.789, 15.956], [5.263, 5.04, 17.807], [10.269, 8.124, 16.671], [8.516, 5.909, 21.97], [0.123, 5.307, 16.949], [5.848, 4.176, 15.261], [8.111, 5.462, 17.664], [6.888, 10.165, 17.895], [9.795, 1.716, 16.709], [9.924, 6.688, 19.275], [4.203, 3.526, 13.173], [5.588, 10.035, 20.457], [0.232, 2.284, 15.146], [0.805, 0.593, 19.553], [8.543, 4.452, 15.168], [6.32, 9.298, 16.468], [2.157, 9.693, 14.481], [9.379, 0.153, 17.434], [8.153, 2.214, 16.305], [8.241, 7.485, 13.95], [3.4, 0.869, 19.69], [9.384, 6.647, 15.523]]}, "structure_after_r2SCAN": {"cell_angstrom": [10.5, 10.5, 31.0], "elements": "O O O O Si Si O Si Si Si Si O O Si O O O O Si O O O Si O O O Si Si O Si Si Si Si O O O O Si O O O Si O Si O O O O Si O O O O O O Si Si O Si O O O O O Si O O O O Si O O Hf O O O O O O O O O O O O O O Hf O Hf O Hf O O Hf O O O O O Hf Hf O Hf O O O O O Hf O Hf Hf Hf O Hf O Hf O Hf O O O O O O Hf Hf Hf O Hf O O O Hf Hf Hf O O O O Hf Hf O O Pa Mo Mo O O Mo O Mo O O O O O O O O Mo O O O O O O Mo O O O O O Pa", "tags": "1110011010111111010010010010010001010111011110111000001101001110101001011121111211222112221122121211212122222221122212121212111222121121211211121111111111111111111111111111111", "positions_angstrom": [[1.586, 2.81, 10.426], [1.882, 8.626, 11.685], [10.023, 3.39, 13.114], [1.158, 9.436, 7.498], [10.282, 9.322, 8.304], [7.599, 5.207, 11.5], [2.905, 9.202, 17.466], [3.871, 9.848, 6.812], [0.936, 2.958, 13.818], [7.702, 5.45, 6.764], [4.016, 0.164, 9.707], [3.84, 7.076, 10.732], [1.333, 5.251, 11.485], [8.462, 7.819, 12.384], [4.478, 8.712, 12.628], [1.829, 4.302, 13.935], [6.388, 6.367, 6.564], [0.056, 9.143, 9.838], [8.786, 3.986, 9.157], [4.925, 8.612, 6.642], [10.29, 4.442, 9.481], [4.45, 1.598, 9.134], [5.206, 7.167, 7.325], [0.473, 0.477, 11.491], [5.641, 7.363, 8.89], [8.546, 9.056, 5.724], [3.243, 7.806, 12.056], [4.771, 2.083, 7.62], [7.656, 3.997, 6.029], [1.276, 4.389, 10.095], [1.164, 9.407, 5.886], [3.706, 4.853, 8.22], [9.131, 0.048, 6.127], [4.792, 4.93, 9.406], [3.899, 6.18, 7.285], [7.977, 3.935, 10.546], [9.299, 10.493, 7.757], [8.543, 3.558, 13.785], [6.132, 0.294, 12.87], [7.101, 8.594, 11.906], [9.624, 7.906, 7.844], [0.466, 9.36, 11.362], [2.84, 6.65, 13.12], [6.899, 0.886, 14.16], [5.254, 9.945, 10.483], [0.422, 7.996, 5.478], [2.923, 0.554, 10.835], [6.19, 5.938, 11.221], [5.142, 6.364, 10.087], [3.931, 3.467, 7.389], [6.352, 2.299, 7.488], [4.395, 0.877, 6.577], [0.125, 0.099, 5.421], [2.744, 9.601, 5.628], [7.467, 10.136, 15.068], [1.727, 1.5, 11.376], [9.46, 7.758, 6.208], [0.335, 6.345, 13.88], [7.792, 2.586, 6.835], [8.871, 6.288, 5.988], [7.562, 4.51, 12.942], [7.952, 2.031, 13.739], [8.652, 6.456, 11.495], [8.246, 1.367, 5.845], [5.753, 9.496, 11.967], [8.867, 2.793, 8.046], [3.588, 4.008, 15.987], [2.251, 5.004, 8.919], [7.91, 5.144, 8.369], [1.564, 5.649, 13.064], [3.472, 9.816, 8.4], [9.759, 8.776, 12.253], [2.3, 2.119, 19.945], [0.861, 8.898, 21.771], [1.95, 9.285, 25.609], [2.588, 2.725, 17.966], [8.666, 0.854, 20.213], [5.98, 2.238, 21.381], [4.756, 7.081, 20.048], [7.193, 5.787, 25.611], [3.614, 9.28, 21.834], [10.366, 2.7, 18.022], [2.265, 7.534, 23.792], [10.008, 9.29, 25.559], [10.004, 5.794, 25.566], [8.805, 2.692, 22.007], [0.788, 2.166, 21.359], [6.045, 0.537, 25.18], [4.795, 4.044, 23.599], [8.637, 5.79, 24.09], [5.722, 7.95, 17.935], [2.437, 7.464, 21.512], [4.795, 0.537, 23.594], [7.52, 4.039, 23.796], [6.464, 6.262, 19.174], [7.519, 0.538, 23.795], [3.541, 5.703, 21.971], [4.751, 5.797, 25.557], [0.904, 6.183, 21.582], [1.856, 1.982, 12.915], [6.049, 4.038, 25.183], [4.763, 0.597, 21.523], [7.519, 7.539, 23.798], [4.749, 4.101, 21.486], [2.268, 0.537, 23.792], [10.047, 0.538, 23.605], [10.007, 2.288, 25.56], [7.194, 9.289, 25.612], [2.265, 4.041, 23.786], [3.383, 9.286, 24.076], [4.752, 9.29, 25.549], [10.439, 0.181, 21.265], [0.813, 9.301, 18.18], [0.802, 0.536, 25.186], [10.046, 4.041, 23.606], [6.044, 7.538, 25.184], [1.35, 0.279, 16.608], [0.803, 4.037, 25.187], [9.911, 9.023, 19.67], [0.8, 7.536, 25.19], [2.732, 5.679, 18.028], [1.949, 5.783, 25.61], [8.736, 9.29, 21.876], [1.95, 2.29, 25.603], [3.814, 3.763, 19.758], [3.476, 2.289, 21.856], [7.626, 2.65, 20.328], [3.385, 5.788, 24.078], [8.635, 9.289, 24.088], [4.752, 2.289, 25.548], [10.284, 4.088, 21.593], [7.193, 2.288, 25.607], [7.79, 7.469, 20.016], [1.046, 4.223, 19.739], [8.637, 2.288, 24.086], [9.771, 7.452, 21.354], [3.384, 2.29, 24.074], [6.372, 4.733, 20.507], [7.059, 2.637, 18.428], [10.047, 7.535, 23.606], [2.23, 8.138, 19.596], [7.297, 3.814, 16.906], [7.887, 9.517, 19.892], [4.794, 7.537, 23.596], [5.839, 1.577, 15.166], [4.219, 8.875, 19.202], [2.972, 10.284, 15.834], [10.257, 4.922, 18.65], [9.056, 4.088, 19.89], [7.615, 7.756, 16.324], [3.618, 4.258, 17.884], [3.436, 1.415, 15.264], [4.652, 3.022, 14.844], [4.93, 9.63, 16.007], [5.458, 4.794, 17.8], [10.56, 7.98, 16.709], [8.935, 5.714, 21.994], [0.198, 5.177, 16.945], [6.047, 4.066, 15.31], [8.159, 5.368, 17.816], [7.166, 10.099, 17.918], [10.098, 1.583, 16.739], [10.2, 6.508, 19.323], [4.436, 3.331, 13.216], [5.977, 9.858, 20.451], [0.54, 2.282, 15.232], [1.168, 0.405, 19.57], [8.68, 4.386, 15.21], [6.645, 9.202, 16.508], [2.472, 9.399, 14.506], [9.7, 0.031, 17.532], [8.468, 2.058, 16.293], [8.382, 7.395, 13.947], [3.775, 0.644, 19.751], [9.549, 6.623, 15.547]]}, "run_times": ["melt and quench of 2 cells with the learned potential PET-MAD, 64 runs (175 atoms): 2,319 to 5,600 s each on 4 vCPUs (AMD EPYC, Intel Xeon).", "r²SCAN relaxation, 127 runs (175 atoms): 278 to 2,631 s each on 16 vCPUs (AMD EPYC, Intel Xeon).", "HSE06 single point, 4 runs (175 atoms): 526 to 1,227 s each on 16 vCPUs (AMD EPYC, Intel Xeon)."]}